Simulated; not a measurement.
{"formula": "AcTiAsO2", "space_group": "Cmcm", "property": "Bader charges", "method": {"name": "r²SCAN, with Bader's analysis of the density", "program": "our DFT code", "known_error": "In our tests on over 100 crystals, our DFT code's and VASP's mean charges of an element differed by 0.01 e in the median, and by about 0.3 e at most, in perchlorates, where our DFT code's match a calculation with all the electrons."}, "notes": ["A Bader charge is not an oxidation state: in a salt it's usually smaller, and in an alloy it also counts how the atoms share the space.", "Our own script averages the atoms' charges, and gives any maximum of the density on a bond between two like atoms of a non-metal or metalloid to those atoms.", "Electrons between the atoms, as in an electride, count as an atom's unless the density has a maximum there.", "The values leave out spin–orbit coupling."], "caution": "The crystal's structure or ground state is in some doubt; see the notes after the results.", "values": {"mean_charges_e": {"Ac": 2.2, "Ti": 1.87, "As": -1.38, "O": -1.35}, "mean_basin_volumes_Å3": {"Ac": 20.8, "Ti": 9.3, "As": 28.1, "O": 13.2}}, "structure": {"cell": {"a": 3.886, "b": 11.998, "c": 7.273}, "sites": [["Ac", "4c", 0, 0.274, 0.25], ["Ti", "4a", 0, 0, 0], ["As", "4c", 0, 0.5437, 0.25], ["O", "8f", 0, 0.1544, 0.5483]], "relaxed_in": "r²SCAN", "starting_structure": "a calculated one from the Alexandria database"}, "ground_state": {"method": "r²SCAN", "program": "our DFT code", "energy_above_hull_meV_per_atom": 0, "magnetic_order": "none"}, "notes_on_the_results": {"notes": ["The remaining notes are on the crystal's structure and ground state.", "The ground state's bands, in r²SCAN, touch or overlap only slightly, and that functional can close a real gap."]}, "run_times": {"this_property": ["Our DFT code, r²SCAN single point with Bader charges (10 atoms, 540 k-points): 75 s on 4 vCPUs (Intel Xeon)."]}}